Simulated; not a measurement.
{"formula": "MoCo3Al2", "space_group": "P4/mmm", "property": "surface energy and work function", "of": {"face": "(1 0 0)", "terminations": ["3 Co, with MoAl2 at 1.39 Å beneath it as cut", "MoAl2, with 3 Co at 1.39 Å beneath it as cut"]}, "method": {"name": "r²SCAN on a slab", "program": "dft", "known_error": "In our r²SCAN tests on four faces of Fe and Ni, work functions were 0.25 to 1.0 eV too low, and Fe's mean surface energy matched measurement; other magnets' are untested."}, "notes": ["The slab was started in the crystal's magnetic order, and no other was tried at the face.", "The surface stress is rough: in our test on one face of a metal, it went from 0.8 to 1.9 N/m with the mesh and the thickness.", "The moments are sizes, for each element's outermost atoms, however deep those lie. Each is within a sphere whose radius is about 0.4 of its atom's shortest bond, so a change in that bond at the face changes the value by that alone.", "The slab's two sides differ, so its energy and stress are their means, and any pair of numbers is in the order of the terminations.", "The slab is bare and stoichiometric. A learned potential (PET-OMat) chose its cut and starting positions, from which r²SCAN relaxed it, with its middle held. A reconstruction may have been missed, and no other thickness was tried.", "The remaining notes are on the crystal's structure and ground state.", "r²SCAN puts the magnetic metals Cr, Fe and Co too low in energy beside many of their compounds, so one that has been made can seem unstable, most of all where that element is among its competing phases.", "r²SCAN can give a metal moments that are too large, or that the real one lacks, and can choose the wrong order."], "values": {"mean_surface_energy_J_per_m2": 2.95, "work_function_eV": [4.36, 3.91], "mean_tensile_surface_stress_averaged_over_directions_N_per_m": 2.7, "outer_atoms_move_out_from_slab_middle_A": [{"Co": {"least": -0.03, "greatest": 0.21}}, {"Mo": -0.2, "Al": 0.0}], "moment_within_spheres_of_topmost_atoms_μB": [{"Co": 1.78}, {"Co": {"least": 0.65, "greatest": 1.27}}], "their_moment_within_spheres_in_the_crystal_μB": [{"Co": {"least": 0.55, "greatest": 1.27}}, {"Co": {"least": 0.55, "greatest": 1.27}}]}, "structure": {"cell": {"a": 2.78, "c": 9.361}, "sites": [["Mo", "1a", 0, 0, 0], ["Co", "1d", 0.5, 0.5, 0.5], ["Co", "2h", 0.5, 0.5, 0.1833], ["Al", "2g", 0, 0, 0.3452]], "relaxed_in": "r²SCAN", "starting_structure": "a calculated one from the Alexandria database", "slab": {"atoms": 48, "thickness_A": 11.1, "surface_cell": {"a": 5.56, "b": 9.77, "gamma": 106.5}}}, "ground_state": {"method": "r²SCAN", "program": "dft", "energy_above_hull_meV_per_atom": 43, "magnetic_order": "antiferromagnetic"}, "notes_on_the_results": {"notes": ["The cut breaks 30.7 Co–Al (2.44 to 2.48 Å), 15.4 Mo–Co (2.61 Å), 11.5 Co–Co (2.78 Å), 7.7 Al–Al (2.78 Å) and 3.8 Mo–Mo (2.78 Å) bonds per nm², for the two new faces together.", "Another cut of this face gives 3.1 J/m², as the mean of its two sides."]}, "run_times": {"this_property": ["The learned potential PET-OMat, first guess at the structure, which DFT may not use (12 atoms): 8 s on 4 vCPUs (AMD EPYC).", "The learned potential PET-OMat, screening and relaxations of candidate slabs, 4 runs: from 34 s (at most 96 atoms, 1 face) to 3.4 min (at most 96 atoms, 10 faces) on 16 vCPUs (AMD EPYC), summing to 6.1 min.", "r²SCAN relaxation in a fixed cell, 6 runs (spin-polarised, cell with vacuum): from 92 s (60 atoms, 21 k-points, 5 steps) to 15 min (48 atoms, 28 k-points, 11 steps) on 16 vCPUs, summing to 28 min.", "r²SCAN single point, 10 runs (spin-polarised): from 26 s (12 atoms, 1,372 k-points) to 10 min (48 atoms, 60 k-points, cell with vacuum) on 16 vCPUs, summing to 38 min.", "Together these used 19 vCPU-hours.", "These runs were for 6 cuts of its faces together."]}}